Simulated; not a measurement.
{"formula": "NaTm(SO4)2", "space_group": "P2_1/m", "property": "electronic permittivity and Born charges", "method": {"name": "HSE06 perturbation theory, with the ions held, on the structure from r²SCAN", "program": "our DFT code", "known_error": "In our tests of HSE06 on 19 crystals without moments, the electronic permittivity was typically 2% from the measured one, and at worst 35% too low, but no tested crystal had 4f in the core."}, "notes": ["The indices and the reflectance, at normal incidence, hold well below the gap and above the vibrations, and the polarisability is by Clausius and Mossotti's relation. A single permittivity is a mean over directions, and the single index and the reflectance follow from the mean electronic permittivity. The principal indices are listed lowest first, and the birefringence is their spread.", "Tensors have x along a and y in the plane of a and b, and a Born tensor is that of the atom at its site's listed position, with a row for each direction of the field. An element's sites are numbered in the structure's order.", "The structure's stability wasn't tested in HSE06.", "The remaining notes are on the crystal's structure and ground state.", "Tm is calculated as trivalent, with its 4f electrons held in the core, so their moment and levels are left out. Its PAW file is pslibrary's, regenerated with an added f projector that was set by agreement with VASP.", "Tm's empty 4f level may really lie below the conduction band, and narrow the gap.", "The gap in r²SCAN is usually too narrow, unless a real 4f level lies inside it."], "structure": {"cell": {"a": 4.629, "b": 6.806, "c": 9.547, "beta": 97.4}, "sites": [["Na", "2e", 0.1234, 0.25, 0.3499], ["Tm", "2e", 0.1455, 0.25, 0.8215], ["S", "2e", 0.6367, 0.25, 0.0719], ["S", "2e", 0.6604, 0.25, 0.5938], ["O", "2e", 0.3153, 0.25, 0.0606], ["O", "2e", 0.3544, 0.25, 0.625], ["O", "2e", 0.6632, 0.25, 0.4423], ["O", "2e", 0.7056, 0.25, 0.9228], ["O", "4f", 0.1823, 0.5787, 0.3349], ["O", "4f", 0.24, 0.5749, 0.8527]], "relaxed_in": "r²SCAN", "starting_structure": "a calculated one from the Materials Project"}, "values": {"electronic_permittivity": 2.52, "refractive_index": 1.59, "principal_refractive_indices": [1.567, 1.571, 1.624], "birefringence": 0.057, "reflectance_below_the_gap": 0.052, "electronic_polarisability_Å3_per_formula_unit": 12.0, "electronic_permittivity_tensor": [[2.55, 0, 0.08], [0, 2.45, 0], [0.08, 0, 2.56]], "born_charges_e": [{"site": "Na", "mean": 1.19, "tensor": [[1.13, 0, 0.06], [0, 1.18, 0], [0.05, 0, 1.25]]}, {"site": "Tm", "mean": 3.82, "tensor": [[3.95, 0, 0.28], [0, 3.68, 0], [0.28, 0, 3.83]]}, {"site": "S1", "mean": 3.77, "tensor": [[3.46, 0, 0.01], [0, 4.25, 0], [0.48, 0, 3.6]]}, {"site": "S2", "mean": 3.49, "tensor": [[3.95, 0, 0.32], [0, 2.81, 0], [-0.07, 0, 3.71]]}, {"site": "O1", "mean": -1.46, "tensor": [[-2.05, 0, -0.34], [0, -1.0, 0], [-0.39, 0, -1.34]]}, {"site": "O2", "mean": -1.61, "tensor": [[-2.55, 0, 0.73], [0, -0.78, 0], [0.58, 0, -1.51]]}, {"site": "O3", "mean": -1.31, "tensor": [[-1.05, 0, 0.04], [0, -0.81, 0], [0.17, 0, -2.07]]}, {"site": "O4", "mean": -1.59, "tensor": [[-1.78, 0, 0.5], [0, -0.95, 0], [0.45, 0, -2.03]]}, {"site": "O5", "mean": -1.49, "tensor": [[-1.48, -0.24, -0.57], [-0.24, -1.53, -0.23], [-0.47, -0.12, -1.47]]}, {"site": "O6", "mean": -1.65, "tensor": [[-1.05, -0.37, -0.23], [-0.51, -2.66, -0.67], [-0.31, -0.66, -1.24]]}]}, "ground_state": {"method": "r²SCAN", "program": "our DFT code", "energy_above_hull_meV_per_atom": 0, "magnetic_order_without_4f_moments": "none"}, "notes_on_the_results": {"notes": ["The remaining notes are on the crystal's structure and ground state.", "An estimate puts this formula's other structure higher. It rests on a stored DFT result in VASP's r²SCAN, shifted by a fit to the scale of our DFT code's r²SCAN. Only the shift depends on a structure that a learned potential relaxed."]}, "run_times": {"this_property": ["Our DFT code, HSE06 single point (24 atoms, 12 k-points): 40 s on 16 vCPUs (Intel Xeon).", "Our DFT code, HSE06 DFPT permittivity and Born charges with their ground state (24 atoms, 12 k-points): 8.5 min on 16 vCPUs (Intel Xeon).", "Together these used 2.5 vCPU-hours."]}}